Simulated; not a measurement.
{"formula": "AcThPt2", "space_group": "R-3m", "property": "plasma frequency and Fermi velocity", "method": {"name": "r²SCAN", "program": "The DFT code and BoltzTraP2 26.3.1", "known_error": "In our tests on 28 metals, its plasma frequencies missed the measured ones by 13% in the median and were mostly too high, most of all in the magnets Fe and FeSn, at 1.7 and 2.6 times the measured."}, "notes": ["BoltzTraP2 interpolated the bands from 512 irreducible k-points. The sums over the Fermi surface are at 300 K, without spin–orbit coupling. The plasma frequency is Drude's, unscreened. All electrons are taken to have one mean free path λ, which isn't calculated. Correlations that make electrons heavier are left out."], "structure": {"cell": {"a": 4.272, "c": 21.164}, "sites": [["Ac", "3a", 0, 0, 0], ["Th", "3b", 0, 0, 0.5], ["Pt", "6c", 0, 0, 0.2427]], "relaxed_in": "r²SCAN", "starting_structure": "a calculated one from the Alexandria database"}, "values": {"plasma_frequency_eV": 4.97, "rms_fermi_velocity_1e5_m_per_s": 8.84, "resistivity_times_mean_free_path_1e-16_ohm_m2": 18.2, "lowest_plasma_frequency_eV": 4.92, "highest_plasma_frequency_eV": 5.0, "resistivity_times_mean_free_path_along_best_axis_1e-16_ohm_m2": 18.1, "resistivity_times_mean_free_path_along_worst_axis_1e-16_ohm_m2": 18.5}, "ground_state": {"method": "r²SCAN", "program": "dft", "energy_above_hull_meV_per_atom": 0, "magnetic_order": "none"}, "notes_on_the_results": {"notes": ["The plasma frequency is 5.00 eV in the ab plane and 4.92 along c, with a root mean square of 4.97. On their own k-mesh, these sums have 0.34 states per eV and atom at the Fermi level.", "The resistivity times λ is 18.1 × 10⁻¹⁶ Ω m² in the ab plane and 18.5 along c, with a harmonic mean of 18.2."]}, "run_times": {"this_property": ["r²SCAN single point with band energies, 4 runs (4 atoms, 500 k-points): from 16 s (bands at 98 k-points) to 42 s (bands at 320 k-points) on 4 vCPUs (Intel Xeon), summing to 2.0 min.", "r²SCAN single point with band energies (4 atoms, 500 k-points, bands at 512 k-points): 11 s on 16 vCPUs (Intel Xeon).", "BoltzTraP2, band interpolation and Boltzmann transport, 3 runs (4 atoms, 3 bands): from 11 s (98 irreducible k-points) to 13 s (512 irreducible k-points) on 4 vCPUs (AMD EPYC), summing to 37 s.", "Together these used 13 vCPU-minutes."]}}